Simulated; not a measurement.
{"formula": "Ca2MnZrO6", "space_group": "P2_1/c", "property": "infrared spectrum", "method": {"name": "r²SCAN+U (U = 1.7 eV on Mn), from the harmonic vibrations at Γ and the Born charges, with those charges from Berry phases, and with the electronic permittivity in HSE06", "program": "dft", "known_error": "In our tests of r²SCAN on 200 measured infrared and Raman lines of 41 crystals, half of the frequencies were within 1.6% and nine in ten within 7%, soft ones worst, but no intensity was compared with a measurement; none of those tests was on a magnet."}, "notes": ["In our tests HSE06's electronic permittivity was 5% below the measured one in MnO, and 7 to 25% below PBEsol+U's in four oxides.", "By symmetry, the optical modes are 12Ag + 12Bg, seen in Raman spectra alone; and 17Au + 16Bu, seen in infrared spectra alone.", "Only a few kinds of bond are examined in naming a mode's motion, so it may also stretch others.", "The lines are at their harmonic, transverse frequencies. Stability away from Γ wasn't calculated. Intensities are areas, averaged over directions and for a mole of the formula as it's written. A relative one has the largest as 100, and is null where symmetry forbids the line. Brackets give the direction of the field that is absorbed. Only the main shares of the kinetic energy are given.", "The remaining notes are on the crystal's structure and ground state.", "In our tests on oxides, the gap in r²SCAN with a U missed measured ones by 0.5 eV on average, and was about as often too wide as too narrow.", "r²SCAN+U can choose the wrong magnetic order, or give one to a crystal that really has none."], "caution": "Some of these results are doubtful; see the notes after them.", "values": {"infrared_active_lines": 33, "strongest_line_cm-1": 534, "its_intensity_km_per_mol": 1622, "total_intensity_km_per_mol": 13815, "highest_polar_longitudinal_frequency_cm-1": 769, "lines": [{"frequency_cm-1": 119, "symmetry": "Au (∥ b)", "relative_intensity": 0, "raman_active": false, "kinetic_energy": "Zr 44%, Ca 28%, O 20%"}, {"frequency_cm-1": 131, "symmetry": "Bu (⊥ b)", "relative_intensity": 2, "raman_active": false, "kinetic_energy": "Zr 54%, Ca 27%"}, {"frequency_cm-1": 153, "symmetry": "Ag", "relative_intensity": null, "raman_active": true, "kinetic_energy": "O 78%, Ca 22%"}, {"frequency_cm-1": 154, "symmetry": "Au (∥ b)", "relative_intensity": 2, "raman_active": false, "kinetic_energy": "Ca 72%"}, {"frequency_cm-1": 166, "symmetry": "Bu (⊥ b)", "relative_intensity": 17, "raman_active": false, "kinetic_energy": "Ca 43%, O 39%, Mn 18%"}, {"frequency_cm-1": 170, "symmetry": "Ag", "relative_intensity": null, "raman_active": true, "kinetic_energy": "Ca 91%"}, {"frequency_cm-1": 182, "symmetry": "Bg", "relative_intensity": null, "raman_active": true, "kinetic_energy": "Ca 75%, O 25%"}, {"frequency_cm-1": 185, "symmetry": "Au (∥ b)", "relative_intensity": 3, "raman_active": false, "kinetic_energy": "Ca 56%, Mn 20%, O 18%"}, {"frequency_cm-1": 193, "symmetry": "Au (∥ b)", "relative_intensity": 0, "raman_active": false, "kinetic_energy": "Zr 70%, Mn 21%"}, {"frequency_cm-1": 194, "symmetry": "Bu (⊥ b)", "relative_intensity": 14, "raman_active": false, "kinetic_energy": "Ca 59%, Zr 16%, Mn 16%"}, {"frequency_cm-1": 195, "symmetry": "Ag", "relative_intensity": null, "raman_active": true, "kinetic_energy": "Ca 87%"}, {"frequency_cm-1": 196, "symmetry": "Bg", "relative_intensity": null, "raman_active": true, "kinetic_energy": "O 81%, Ca 19%"}, {"frequency_cm-1": 203, "symmetry": "Bg", "relative_intensity": null, "raman_active": true, "kinetic_energy": "O 93%"}, {"frequency_cm-1": 213, "symmetry": "Bu (⊥ b)", "relative_intensity": 18, "raman_active": false, "kinetic_energy": "Ca 58%, O 26%"}, {"frequency_cm-1": 222, "symmetry": "Au (∥ b)", "relative_intensity": 24, "raman_active": false, "kinetic_energy": "Ca 55%, O 28%"}, {"frequency_cm-1": 226, "symmetry": "Bg", "relative_intensity": null, "raman_active": true, "kinetic_energy": "Ca 92%"}, {"frequency_cm-1": 233, "symmetry": "Bg", "relative_intensity": null, "raman_active": true, "kinetic_energy": "Ca 80%, O 20%"}, {"frequency_cm-1": 249, "symmetry": "Au (∥ b)", "relative_intensity": 16, "raman_active": false, "kinetic_energy": "O 34%, Mn 28%, Zr 26%"}, {"frequency_cm-1": 253, "symmetry": "Ag", "relative_intensity": null, "raman_active": true, "kinetic_energy": "Ca 77%, O 23%"}, {"frequency_cm-1": 262, "symmetry": "Bu (⊥ b)", "relative_intensity": 92, "raman_active": false, "kinetic_energy": "Zr 55%, O 38%"}, {"frequency_cm-1": 269, "symmetry": "Bu (⊥ b)", "relative_intensity": 86, "raman_active": false, "kinetic_energy": "Zr 48%, O 40%"}, {"frequency_cm-1": 273, "symmetry": "Au (∥ b)", "relative_intensity": 13, "raman_active": false, "kinetic_energy": "O 58%, Zr 29%"}, {"frequency_cm-1": 275, "symmetry": "Au (∥ b)", "relative_intensity": 42, "raman_active": false, "kinetic_energy": "O 71%, Zr 20%"}, {"frequency_cm-1": 278, "symmetry": "Ag", "relative_intensity": null, "raman_active": true, "kinetic_energy": "O 91%"}, {"frequency_cm-1": 294, "symmetry": "Bu (⊥ b)", "relative_intensity": 7, "raman_active": false, "kinetic_energy": "O 51%, Ca 27%, Zr 20%"}, {"frequency_cm-1": 305, "symmetry": "Au (∥ b)", "relative_intensity": 7, "raman_active": false, "kinetic_energy": "O 78%"}, {"frequency_cm-1": 309, "symmetry": "Ag", "relative_intensity": null, "raman_active": true, "kinetic_energy": "O 90%"}, {"frequency_cm-1": 321, "symmetry": "Bu (⊥ b)", "relative_intensity": 6, "raman_active": false, "kinetic_energy": "O 72%"}, {"frequency_cm-1": 324, "symmetry": "Au (∥ b)", "relative_intensity": 19, "raman_active": false, "kinetic_energy": "O 61%, Ca 20%"}, {"frequency_cm-1": 329, "symmetry": "Bg", "relative_intensity": null, "raman_active": true, "kinetic_energy": "O 83%, Ca 17%"}, {"frequency_cm-1": 331, "symmetry": "Bu (⊥ b)", "relative_intensity": 14, "raman_active": false, "kinetic_energy": "O 75%"}, {"frequency_cm-1": 349, "symmetry": "Au (∥ b)", "relative_intensity": 20, "raman_active": false, "kinetic_energy": "O 76%"}, {"frequency_cm-1": 358, "symmetry": "Ag", "relative_intensity": null, "raman_active": true, "kinetic_energy": "O 96%"}, {"frequency_cm-1": 382, "symmetry": "Bg", "relative_intensity": null, "raman_active": true, "kinetic_energy": "O 92%"}, {"frequency_cm-1": 388, "symmetry": "Bu (⊥ b)", "relative_intensity": 2, "raman_active": false, "kinetic_energy": "O 90%"}, {"frequency_cm-1": 410, "symmetry": "Au (∥ b)", "relative_intensity": 43, "raman_active": false, "kinetic_energy": "Mn 70%, O 20%"}, {"frequency_cm-1": 415, "symmetry": "Bu (⊥ b)", "relative_intensity": 56, "raman_active": false, "kinetic_energy": "Mn 65%, O 27%", "motion": "stretches Mn–O"}, {"frequency_cm-1": 418, "symmetry": "Bu (⊥ b)", "relative_intensity": 67, "raman_active": false, "kinetic_energy": "Mn 63%, O 26%"}, {"frequency_cm-1": 441, "symmetry": "Bg", "relative_intensity": null, "raman_active": true, "kinetic_energy": "O 99%"}, {"frequency_cm-1": 444, "symmetry": "Ag", "relative_intensity": null, "raman_active": true, "kinetic_energy": "O 100%"}, {"frequency_cm-1": 450, "symmetry": "Ag", "relative_intensity": null, "raman_active": true, "kinetic_energy": "O 100%"}, {"frequency_cm-1": 459, "symmetry": "Bu (⊥ b)", "relative_intensity": 1, "raman_active": false, "kinetic_energy": "O 42%, Mn 41%"}, {"frequency_cm-1": 463, "symmetry": "Au (∥ b)", "relative_intensity": 6, "raman_active": false, "kinetic_energy": "O 46%, Mn 40%"}, {"frequency_cm-1": 477, "symmetry": "Bg", "relative_intensity": null, "raman_active": true, "kinetic_energy": "O 100%"}, {"frequency_cm-1": 494, "symmetry": "Au (∥ b)", "relative_intensity": 0, "raman_active": false, "kinetic_energy": "O 92%"}, {"frequency_cm-1": 506, "symmetry": "Bu (⊥ b)", "relative_intensity": 0, "raman_active": false, "kinetic_energy": "O 95%", "motion": "stretches Mn–O"}, {"frequency_cm-1": 524, "symmetry": "Au (∥ b)", "relative_intensity": 72, "raman_active": false, "kinetic_energy": "O 96%", "motion": "stretches Mn–O"}, {"frequency_cm-1": 527, "symmetry": "Au (∥ b)", "relative_intensity": 21, "raman_active": false, "kinetic_energy": "O 95%", "motion": "stretches Mn–O"}, {"frequency_cm-1": 532, "symmetry": "Au (∥ b)", "relative_intensity": 0, "raman_active": false, "kinetic_energy": "O 64%, Mn 31%", "motion": "stretches Mn–O"}, {"frequency_cm-1": 534, "symmetry": "Bu (⊥ b)", "relative_intensity": 100, "raman_active": false, "kinetic_energy": "O 98%", "motion": "stretches Mn–O"}, {"frequency_cm-1": 544, "symmetry": "Bu (⊥ b)", "relative_intensity": 78, "raman_active": false, "kinetic_energy": "O 98%", "motion": "stretches Mn–O"}, {"frequency_cm-1": 579, "symmetry": "Bg", "relative_intensity": null, "raman_active": true, "kinetic_energy": "O 100%", "motion": "stretches Mn–O"}, {"frequency_cm-1": 583, "symmetry": "Ag", "relative_intensity": null, "raman_active": true, "kinetic_energy": "O 100%", "motion": "stretches Mn–O"}, {"frequency_cm-1": 586, "symmetry": "Ag", "relative_intensity": null, "raman_active": true, "kinetic_energy": "O 100%", "motion": "stretches Mn–O"}, {"frequency_cm-1": 731, "symmetry": "Bg", "relative_intensity": null, "raman_active": true, "kinetic_energy": "O 98%", "motion": "stretches Mn–O"}, {"frequency_cm-1": 754, "symmetry": "Bg", "relative_intensity": null, "raman_active": true, "kinetic_energy": "O 100%", "motion": "stretches Mn–O"}, {"frequency_cm-1": 780, "symmetry": "Ag", "relative_intensity": null, "raman_active": true, "kinetic_energy": "O 100%", "motion": "stretches Mn–O"}]}, "structure": {"cell": {"a": 5.425, "b": 5.532, "c": 9.414, "beta": 124.82}, "sites": [["Ca", "4e", 0.2381, 0.0454, 0.749], ["Mn", "2a", 0, 0, 0], ["Zr", "2d", 0.5, 0, 0.5], ["O", "4e", 0.1495, 0.2181, 0.4552], ["O", "4e", 0.2372, 0.6978, 0.4557], ["O", "4e", 0.3231, 0.0241, 0.2384]], "relaxed_in": "r²SCAN+U (U = 1.7 eV on Mn)", "starting_structure": "a calculated one from the Alexandria database"}, "ground_state": {"method": "r²SCAN+U", "program": "dft", "energy_above_hull_meV_per_atom": 3, "magnetic_order": "antiferromagnetic"}, "notes_on_the_results": {"notes": ["The second strongest line, at 262 cm⁻¹, is 92% as strong as the strongest, so a small error could make them change places.", "The Born charges, as means over directions and each element's atoms, are 2.42 for Ca, 4.86 for Mn, 6.51 for Zr and −2.70 for O. A line's dipole needn't follow from the mean Born charges, since their principal values run from −4.76 to −1.57 for O.", "The remaining notes are on the crystal's structure and ground state.", "In rougher runs, whose k-points may differ, another magnetic order lies only 1.2 meV per Mn above the one that is given, and has a gap in r²SCAN+U that is about 0.3 eV wider."]}, "run_times": {"this_property": ["r²SCAN+U finite-difference Γ-point phonons with their ground state (20 atoms, 72 k-points, spin-polarised): 25 min on 16 vCPUs (Intel Xeon).", "r²SCAN+U single point with Berry-phase polarisation, 31 runs (20 atoms, 144 k-points, spin-polarised): 20 to 72 s each on 16 vCPUs, summing to 28 min.", "HSE06 single point (20 atoms, 24 k-points, spin-polarised): 55 s on 16 vCPUs (Intel Xeon).", "HSE06 DFPT permittivity and Born charges with their ground state (20 atoms, 24 k-points, further k-points of its own for the field's response, spin-polarised): 28 min on 32 vCPUs (Intel Xeon).", "Together these used 29 vCPU-hours."]}}